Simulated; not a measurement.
{"formula": "AgPS2", "space_group": "R-3", "property": "lattice thermal conductivity", "of": {"temperature_K": 300}, "method": {"name": "the phonons' Boltzmann equation with three-phonon, four-phonon and isotope scattering, and wave-like tunnelling between branches, on forces from r²SCAN", "program": "The DFT code, phono3py 4.13 and FourPhonon 1.3, with our own scripts for the force constants", "known_error": "In our test of r²SCAN near 300 K on 7 crystals with such strongly damped phonons, it was typically a factor of 1.4 from the measured value, and mostly too low."}, "notes": ["The crystal is taken as perfectly ordered, and any mixing of its elements on one kind of site, as in a solid solution, would usually lower the conductivity, and greatly if their masses differ widely.", "The conductivity is a mean over directions, for the perfect lattice as it is at 0 K, whether or not that survives to this temperature.", "The force constants were fitted to the forces in 58 randomly displaced supercells, with Born charges found by perturbation theory with r²SCAN.", "The strongest bonds set the cubic forces' share, which says little of a loosely held atom.", "The carriers' medians are weighted by the heat that each mode carries, and that of the free path needn't be the product of the other two. These medians follow whichever modes still carry the heat, so more scattering can raise them.", "Branches are counted from the lowest at each wavevector.", "The phonons' mesh has 375 wavevectors, and a listed mode's share of the heat is that of all its equivalent wavevectors together. The modes nearest Γ also stand for the longer waves that the mesh misses, so their shares, and those of the lowest frequencies, depend on the mesh.", "Tunnelling between branches is in the conductivity, and is left out of the shares of the heat and of the medians.", "An element's sites are numbered in the order in which the structure lists them.", "Wavevectors q are in the reciprocal axes of the conventional cell.", "The remaining notes are on the crystal's structure and ground state.", "r²SCAN puts Cu's and Ag's filled d levels too high, so such a compound's gap is typically 0.6 to 1.1 eV too narrow, and can close."], "caution": "Some of these results are doubtful; see the notes after them.", "values": {"conductivity_W_per_m_K": 0.85, "conductivity_by_axis_W_per_m_K": {"a": 0.98, "b": 0.98, "c": 0.59}, "isotopically_pure_conductivity_W_per_m_K": 0.85, "conductivity_in_100_nm_grains_W_per_m_K": 0.59, "conductivity_by_axis_within_one_100_nm_grain_W_per_m_K": {"a": 0.69, "b": 0.69, "c": 0.4}, "frequency_below_which_heat_is_carried_in_100_nm_grains_cm-1": {"50%": 25, "90%": 40}, "percent_of_heat_by_the_lowest_three_branches_in_100_nm_grains": 90, "lattice_thermal_diffusivity_mm2_per_s": 0.49, "isochoric_heat_capacity_MJ_per_m3_K": 1.74, "heat_carriers": {"median_free_path_nm": 49, "median_speed_km_per_s": 1.8, "median_lifetime_ps": 20, "percent_of_heat_capacity_that_carries_half_the_heat": 0.17}, "frequency_below_which_heat_is_carried_cm-1": {"50%": 23, "90%": 35}, "percent_of_heat_by_frequency_cm-1": {"0 to 15": 21, "15 to 20": 17, "20 to 25": 25, "25 to 30": 9, "30 to 35": 19, "35 to 40": 4, "40 to 45": 1, "45 to 50": 1, "over 50": 5}, "percent_of_heat_by_branch": {"1": 33, "2": 30, "3": 31, "4": 1, "5": 0, "6": 0, "7 to 72": 5}, "modes_that_carry_the_most_heat": [{"branch": 3, "at": "q = (1/5, 0, 0)", "equivalent_wavevectors": 6, "frequency_cm-1": 23, "speed_km_per_s": 3.9, "lifetime_ps": 28, "percent_of_heat": 12.6}, {"branch": 1, "at": "q = (1/5, 0, 0)", "equivalent_wavevectors": 6, "frequency_cm-1": 11, "speed_km_per_s": 1.9, "lifetime_ps": 70, "percent_of_heat": 7.4}, {"branch": 3, "at": "q = (1/5, 0, 1/5)", "equivalent_wavevectors": 6, "frequency_cm-1": 32, "speed_km_per_s": 3.3, "lifetime_ps": 18, "percent_of_heat": 6.0}, {"branch": 3, "at": "q = (0, 1/5, 1/5)", "equivalent_wavevectors": 6, "frequency_cm-1": 30, "speed_km_per_s": 3.0, "lifetime_ps": 21, "percent_of_heat": 6.0}, {"branch": 2, "at": "q = (1/5, 0, 0)", "equivalent_wavevectors": 6, "frequency_cm-1": 13, "speed_km_per_s": 2.2, "lifetime_ps": 41, "percent_of_heat": 5.8}, {"branch": 2, "at": "q = (1/5, 0, 1/5)", "equivalent_wavevectors": 6, "frequency_cm-1": 17, "speed_km_per_s": 1.8, "lifetime_ps": 42, "percent_of_heat": 4.1}, {"branch": 3, "at": "q = (0, 0, 1/5)", "equivalent_wavevectors": 2, "frequency_cm-1": 18, "speed_km_per_s": 2.5, "lifetime_ps": 44, "percent_of_heat": 4.0}, {"branch": 2, "at": "q = (0, 1/5, 1/5)", "equivalent_wavevectors": 6, "frequency_cm-1": 19, "speed_km_per_s": 2.0, "lifetime_ps": 22, "percent_of_heat": 2.8}], "heat_capacity_weighted_anharmonic_linewidth_percent_of_frequency": 5.9, "cubic_forces_at_classical_thermal_displacements_percent_of_harmonic": 20, "four_phonon_percent_of_heat_carrying_phonons_scattering": 14, "tunnelling_percent_of_conductivity": 19}, "structure": {"cell": {"a": 13.562, "c": 9.632}, "sites": [["Ag", "18f", 0.0061, 0.4163, 0.3172], ["P", "18f", 0.0421, 0.16, 0.2864], ["S", "18f", 0.0296, 0.444, 0.8322], ["S", "18f", 0.041, 0.1576, 0.8182]], "relaxed_in": "r²SCAN", "starting_structure": "a guess, made by putting other elements into another crystal's structure, and relaxing or resizing it with learned potentials"}, "ground_state": {"method": "r²SCAN", "program": "dft", "energy_above_hull_meV_per_atom": 68, "magnetic_order": "none"}, "notes_on_the_results": {"notes": ["The conductivity would be 14% higher without four-phonon scattering, and unchanged in the relaxation-time approximation.", "Our own correction for the longest sound waves, which phono3py's mesh samples poorly, gives 18% of the conductivity.", "The grains' walls are taken to scatter every phonon. The conductivity in grains includes 0.16 W/(m K) of tunnelling, which was calculated again with the walls' scattering added to the modes' widths. The values by axis within one grain include tunnelling.", "Tunnelling isn't calculated again for the mean values without four-phonon scattering and with one isotope of each element, but is held at 0.16 W/(m K).", "By the fitted force constants, the lowest optical mode at Γ is 37 cm⁻¹, moving the atoms mostly perpendicular to c, with 79% of its kinetic energy on Ag and 14% on S; and the lowest mode of the waves that double the cell, at q = (1/2, 0, 1/2), is 24 cm⁻¹, with 61% of its kinetic energy on Ag, 27% on S (15% on S2 and 12% on S1) and 12% on P. Under 40 cm⁻¹ the fit can be off by tens of cm⁻¹, and can hide a weak instability. A mode can be low because its atoms are heavy, so these shares needn't show which atom is held most loosely.", "At 300 K its phonons are strongly damped. Heat then also shifts their frequencies, which is left out, and can change the value by a third or more.", "A separate calculation of its harmonic spectrum, by frozen waves, found no imaginary mode at its own wavevectors.", "The remaining notes are on the crystal's structure and ground state.", "Learned potentials relaxed some other structures of this formula and put them higher, and DFT didn't calculate them, so one may still be lower."]}, "run_times": {"this_property": ["Drawing of randomly displaced supercells: 2 s on 4 vCPUs (AMD EPYC).", "r²SCAN single point, 62 runs: from 9 s (72 atoms, 4 k-points) to 2.4 min (120 atoms, 12 k-points) on 16 vCPUs, summing to 31 min.", "r²SCAN DFPT permittivity and Born charges with their ground state (24 atoms, 28 k-points, further k-points of its own for the field's response): 46 s on 16 vCPUs (Intel Xeon).", "phono3py and FourPhonon, phonon Boltzmann transport with three-phonon scattering and randomly sampled four-phonon processes, after a fit of force constants to given forces (24 atoms, 375 three-phonon q-points): 4.7 min on 16 vCPUs (AMD EPYC).", "Together these used 9.7 vCPU-hours."]}}